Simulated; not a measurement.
{"formula": "CuGe2P3", "space_group": "Cc", "property": "electronic permittivity and Born charges", "method": {"name": "HSE06 perturbation theory, with the ions held, on the structure from r²SCAN", "program": "dft", "known_error": "In our tests of HSE06 on 19 crystals without moments, the electronic permittivity was typically 2% from the measured one, and at worst 35% too low."}, "notes": ["The structure's stability wasn't tested in HSE06."], "caution": "Some of these results are doubtful; see the notes after them.", "values": {"electronic_permittivity": null, "refractive_index": null, "principal_refractive_indices": null, "birefringence": null, "reflectance_below_the_gap": null, "electronic_polarisability_Å3_per_formula_unit": null, "electronic_permittivity_tensor": null, "born_charges_e": null}, "structure": {"cell": {"a": 6.535, "b": 11.348, "c": 6.549, "beta": 109.2}, "sites": [["Cu", "4a", 0, 0.0843, 0], ["Ge", "4a", 0.0035, 0.2477, 0.4945], ["Ge", "4a", 0.4824, 0.0823, 0.493], ["P", "4a", 0.1103, 0.078, 0.3638], ["P", "4a", 0.1195, 0.2469, 0.8781], ["P", "4a", 0.1354, 0.4179, 0.3748]], "relaxed_in": "r²SCAN", "starting_structure": "a calculated one from the Alexandria database"}, "ground_state": {"method": "r²SCAN", "program": "dft", "energy_above_hull_meV_per_atom": 0, "magnetic_order": "none"}, "notes_on_the_results": {"notes": ["Those differ slightly, which adds to the error of any difference between the runs, and can by itself fail a check.", "The numbers that follow are only as calculated, and are too unsure to count as results. The response to a field didn't converge with the k-points of our usual mesh, and no finer one was run.", "Electronic permittivity ε∞, with the ions held: 11.64 along b, and from 11.40 to 11.60 in the plane of a and c, with a mean of 11.55. Well below the gap and above the vibrations, the mean gives a refractive index of 3.398, and the birefringence is 0.036.", "Born charges in e, as means over directions: Cu −0.05 (principal values −0.24, −0.06 and +0.14), Ge1 +2.09, Ge2 +2.11 (principal values +1.93, +2.09 and +2.31), P1 −1.29 (principal values −1.66, −1.28 and −0.92), P2 −1.40 (principal values −2.00, −1.75 and −0.45), P3 −1.46 (principal values −1.93, −1.86 and −0.60).", "Where the gap without exact exchange is narrow or closed, as it is here, HSE06's electronic permittivity can be far off.", "The remaining notes are on the crystal's structure and ground state.", "In r²SCAN, a gap as narrow as this crystal's is often half the real one, or less."]}, "run_times": {"this_property": ["HSE06 single point (12 atoms, 36 k-points): 20 s on 16 vCPUs (AMD EPYC).", "HSE06 DFPT permittivity and Born charges with their ground state (12 atoms, 36 k-points): 17 min on 16 vCPUs (AMD EPYC).", "r²SCAN DFPT permittivity and Born charges with their ground state (12 atoms, 36 k-points): 58 s on 16 vCPUs (AMD EPYC).", "r²SCAN DFPT permittivity and Born charges with their ground state (12 atoms, 192 k-points, 1,300-point k-mesh for the density and further k-points of its own for the field's response): 7.4 min on 16 vCPUs (AMD EPYC).", "Together these used 6.9 vCPU-hours."]}}